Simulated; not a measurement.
{"formula": "ZnThN2", "space_group": "R-3m", "property": "relaxed structure and formation energy", "method": {"name": "r²SCAN", "program": "our DFT code", "known_error": "On compounds other than oxides and halides in our tests, it missed measured formation enthalpies by 0.06 eV per atom and volumes by 1.6% on average. Its competing phases and elements may have used any of our builds. Put on one zero, their energies agreed within 0.13 meV per atom in nine of ten, but about one magnetic run in fifty ended in another state."}, "notes": ["A learned potential took the relaxation's first steps, and DFT finished it. No distortion of lower symmetry was looked for, except any that an order of spins or orbitals brings, so the crystal may be unstable against one.", "The values with spin–orbit coupling rest on a further run, with no atom moved. All the others leave it out. In our tests on ThN and ThTe, the coupling raised the formation energy by 0.01 eV per atom in our DFT code, but by 0.06 and 0.03 in VASP.", "The hull is built from a list of measured and predicted phases of these elements, in the same method. Most of those were relaxed by a learned potential and then loosely by DFT, which in a few left the potential's cell as it was.", "In our tests the cohesive energies of Th to Cm missed by up to 1 eV per atom.", "The formation energy is relative to hcp Zn, fcc Th and N₂ molecules.", "Our list of phases has no other structure of this formula, so none was compared.", "Thorium has no stable isotope, so this crystal is radioactive.", "The gap in r²SCAN is typically 20 to 30% too narrow, by our tests.", "With spin–orbit coupling a gap in r²SCAN is usually too narrow, so it needn't be nearer the real one than the gap without."], "structure": {"cell": {"a": 3.819, "c": 17.323}, "sites": [["Zn", "3a", 0, 0, 0], ["Th", "3b", 0, 0, 0.5], ["N", "6c", 0, 0, 0.1043]], "relaxed_in": "r²SCAN", "before_relaxation": {"source": "a calculated one from the Alexandria database", "space_group": "R-3m", "cell": {"a": 3.831, "c": 17.45}, "sites": [["Zn", "3a", 0, 0, 0], ["Th", "3b", 0, 0, 0.5], ["N", "6c", 0, 0, 0.105]]}}, "values": {"formation_energy_eV_per_atom": -1.124, "energy_above_hull_meV_per_atom": 0, "cohesive_energy_eV_per_atom": 5.37, "band_gap_eV": 2.35, "gap_is_direct": false, "least_direct_gap_eV": 2.46, "density_g_per_cm3": 7.41, "volume_Å3_per_atom": 18.24, "magnetic_order": "none", "formation_energy_with_spin_orbit_eV_per_atom": -1.126, "band_gap_with_spin_orbit_eV": 2.12, "least_direct_gap_with_spin_orbit_eV": 2.22, "dimensions_of_bonding": 3, "is_polar": false, "nearest_neighbours_Å": {"Zn–N": 1.81, "Th–N": 2.46}, "neighbours": {"Zn": "2 N at 1.81 Å (180° apart)", "Th": "6 N at 2.46 Å, 6 Zn at 3.63 Å and 6 Th at 3.82 Å [ThN₆ octahedron, angles 78 to 102°]", "N": "1 Zn at 1.81 Å and 3 Th at 2.46 Å"}, "shortest_distances_of_other_pairs_Å": {"Zn–Zn": 3.82}, "lowest_mixture_of_other_formulas": [{"formula": "Th3N4", "space_group": "R-3m", "share_of_atoms": 0.583, "formation_energy_eV_per_atom": -1.84, "structure_is_from": "the Materials Project"}, {"formula": "Zn3N2", "space_group": "Ia-3", "share_of_atoms": 0.417, "formation_energy_eV_per_atom": -0.029, "structure_is_from": "the Materials Project"}], "energy_above_that_mixture_meV_per_atom": -38}, "notes_on_the_results": {"notes": ["Through its 6 N, Th shares edges with 6 Th. That count leaves out Zn.", "The relaxed crystal is itself among the listed phases, one from Alexandria.", "No moments survive from a start with parallel spins.", "The band gap is indirect, from the zone-boundary point k = (0.5, 0, 0.5) to a point near k = (0.36, 0, 1.44). The least direct gap lies at the zone-boundary point k = (0.5, 0, 0.5). Here k is in the reciprocal axes of the conventional cell."]}, "run_times": {"relaxation_and_ground_state": ["The learned potential PET-MAD, first guess at the structure, which DFT may not use (4 atoms): 13 s on 4 vCPUs (AMD EPYC).", "Our DFT code, r²SCAN single point, 3 runs (4 atoms): from 4 s (108 k-points) to 7 s (500 k-points) on 4 vCPUs (Intel Xeon), summing to 17 s.", "Our DFT code, r²SCAN relaxation (4 atoms, 196 k-points, 6 steps): 6 s on 4 vCPUs (Intel Xeon).", "Our DFT code, r²SCAN single point with band energies, 2 runs (4 atoms, 196 k-points): 4 s (bands at 35 k-points) and 5 s (bands at 100 k-points) on 4 vCPUs (AMD EPYC).", "Our DFT code, r²SCAN+SOC single point with band energies, 2 runs (4 atoms, 108 k-points): 5 s (bands at 11 k-points) and 7 s (with a search for the band edges over many further k-points) on 4 vCPUs.", "Together these used 3.8 vCPU-minutes."]}}